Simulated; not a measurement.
{"formula": "Ca5CrN5", "space_group": "Pbcm", "property": "band gap", "method": {"name": "HSE06, without phonons or spin–orbit coupling", "program": "dft", "known_error": "In our tests on 44 magnetic insulators of 3d metals, HSE06 missed the measured gap, mostly an edge of absorption, by 0.7 eV on average, and was usually too wide."}, "notes": ["HSE06's band edges were sought on its k-mesh, at points where the ground state's bands lie at or near their edges, and where its own levels pointed to a narrower gap. So a place that symmetry doesn't fix is usually taken from those bands, and is only rough.", "HSE06 can open a false gap in a magnetic chalcogenide, pnictide or intermetallic compound of V, Cr, Fe, Co or Ni that is really a metal, or make a real gap far too wide: in one of our tests three times the measured one.", "Coordinates of k are in the reciprocal axes of the conventional cell.", "The remaining notes are on the crystal's structure and ground state.", "r²SCAN can choose the wrong magnetic order, or give one to a crystal that really has none."], "caution": "The crystal's structure or ground state is in some doubt; see the notes after the results.", "structure": {"cell": {"a": 5.999, "b": 16.515, "c": 6.717}, "sites": [["Ca", "4c", 0.0432, 0.25, 0], ["Ca", "4d", 0.1842, 0.0805, 0.25], ["Ca", "4d", 0.4924, 0.7375, 0.25], ["Ca", "8e", 0.2972, 0.5769, 0.007], ["Cr", "4d", 0.2841, 0.4066, 0.25], ["N", "4d", 0.005, 0.4407, 0.25], ["N", "4d", 0.1382, 0.6736, 0.25], ["N", "4d", 0.4774, 0.4879, 0.25], ["N", "8e", 0.3576, 0.1542, 0.5304]], "relaxed_in": "r²SCAN", "starting_structure": "a guess, made by putting other elements into another crystal's structure, and relaxing or resizing it with learned potentials"}, "values": {"band_gap_eV": 1.72, "gap_type": "indirect", "valence_top_at": "near k = (0, 0, 0.31)", "conduction_bottom_at": "zone-boundary point k = (0.5, 0, 0.5)", "least_direct_gap_eV": 1.76, "least_direct_gap_at": "near k = (0.5, 0, 0.45)", "sizes_of_the_largest_moments_within_atomic_spheres_μB": {"Cr": 0.81}}, "ground_state": {"method": "r²SCAN", "program": "dft", "energy_above_hull_meV_per_atom": 9, "band_gap_eV": 0.18, "magnetic_order": "antiferromagnetic", "kind_of_order_is_decided_in_this_method": false}, "notes_on_the_results": {"notes": ["The remaining notes are on the crystal's structure and ground state.", "The magnetic order is undecided, since the lowest states are too close to rank with confidence.", "Calculated moments can open a gap as narrow as this crystal's in one that is really a metal, as r²SCAN's do in TaSe₂, though a real gap may also be wider."]}, "run_times": {"this_property": ["HSE06 single point with band energies, 5 runs (44 atoms, 12 k-points, spin-polarised): from 75 s (bands at 4 k-points) to 1.9 min (bands at 12 k-points) on 32 vCPUs (AMD EPYC), summing to 7.5 min."]}}